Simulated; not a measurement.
{"formula": "Sb4Te3", "space_group": "R-3m", "property": "phonon-limited electrical resistivity", "method": {"name": "An attempt at harmonic phonons and their coupling to the electrons by linear response in r²SCAN, without spin–orbit coupling", "program": "dft", "known_error": "In our tests it gave 0.35 to 1.6 times the measured resistivities of 37 compounds, and typically 0.85 times."}, "notes": ["The run wasn't on the structure given, but on the one to which it relaxes again in r²SCAN without dispersion forces.", "The remaining notes are on the crystal's structure and ground state.", "The ground state's two gaps alone don't show whether spin–orbit coupling has inverted the bands."], "caution": "Some of these results are doubtful; see the notes after them.", "structure": {"cell": {"a": 4.304, "c": 42.137}, "sites": [["Sb", "6c", 0, 0, 0.1485], ["Sb", "6c", 0, 0, 0.2868], ["Te", "3a", 0, 0, 0], ["Te", "6c", 0, 0, 0.4201]], "relaxed_in": "r²SCAN+rVV10", "starting_structure": "a calculated one from the Materials Cloud three-dimensional crystals database, as copied in the data set Massive Atomic Diversity"}, "values": {"resistivity_300K_microohm_cm": null}, "ground_state": {"method": "r²SCAN+rVV10", "program": "dft", "energy_above_hull_meV_per_atom": 6, "magnetic_order": "none"}, "notes_on_the_results": {"notes": ["With spin–orbit coupling the ground state has a gap, so the real crystal may be no metal, though it's calculated as one here.", "No value is given. On its mesh of k-points, and without spin–orbit coupling, r²SCAN gives it a gap of about 0.4 eV, so the linear response wasn't started. The crystal may be a semiconductor, or a semimetal whose small pockets that mesh misses.", "The remaining notes are on the crystal's structure and ground state.", "The ground state's bands, in r²SCAN+rVV10, touch or overlap only slightly, and that functional can close a real gap."]}, "run_times": {"this_property": ["r²SCAN single point (7 atoms, 49 k-points): 7 s on 4 vCPUs (AMD EPYC).", "r²SCAN relaxation, 2 runs (7 atoms, 7 steps): 17 s (100 k-points) and 27 s (196 k-points) on 4 vCPUs (AMD EPYC).", "Together these used 3.4 vCPU-minutes."]}}